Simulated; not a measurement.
{"formula": "Ba2Mn2O5", "space_group": "Pbam", "property": "electric field gradients and quadrupole couplings", "method": {"name": "r²SCAN+U (U = 1.7 eV on Mn)", "program": "dft", "known_error": "In our tests on 74 crystals, none a known magnet or with a U, 83 quadrupole couplings lay typically 10% from the measured ones, but small ones can be far off, and in four salts with nearly degenerate d orbitals Fe's Mössbauer splittings were mostly 1.6 to 3 times too large."}, "notes": ["The gradients are for atoms at rest. Vzz is the tensor's principal value of largest size. A coupling is the size of eQVzz/h, for the isotope's tabulated quadrupole moment Q (Stone, IAEA, INDC(NDS)-0833, 2021). A site's number counts its element's sites in the structure's order.", "The gradients are those of the magnetic state, whose order, uneven filling of the orbitals or slight distortion can give a site a gradient or an asymmetry that the structure's symmetry forbids. Where it makes a site's atoms differ, the largest is given. An NQR line leaves out the hyperfine field of that order, which would split it.", "The remaining notes are on the crystal's structure and ground state.", "In our tests on oxides, the gap in r²SCAN with a U missed measured ones by 0.5 eV on average, and was about as often too wide as too narrow.", "r²SCAN+U can choose the wrong magnetic order, or give one to a crystal that really has none."], "caution": "The crystal's structure or ground state is in some doubt; see the notes after the results.", "structure": {"cell": {"a": 5.757, "b": 11.357, "c": 3.884}, "sites": [["Ba", "4g", 0.2431, 0.1316, 0], ["Mn", "4h", 0.2288, 0.872, 0.5], ["O", "2b", 0, 0, 0.5], ["O", "4g", 0.2373, 0.3887, 0], ["O", "4h", 0.0193, 0.2642, 0.5]], "relaxed_in": "r²SCAN+U (U = 1.7 eV on Mn)", "starting_structure": "a guess, made by putting other elements into another crystal's structure, and relaxing or resizing it with learned potentials"}, "values": {"sites": {"Ba": {"Vzz_1e21_V_per_m2": -9.43, "asymmetry": 0.1, "isotope": "137Ba", "quadrupole_coupling_size_MHz": 53.8, "highest_NQR_line_MHz": 26.9}, "Mn": {"Vzz_1e21_V_per_m2": 1.38, "asymmetry": 0.53, "Vzz_axis": "towards a neighbouring O", "isotope": "55Mn", "quadrupole_coupling_size_MHz": 11.0, "highest_NQR_line_MHz": 3.15}, "O1": {"Vzz_1e21_V_per_m2": 8.46, "asymmetry": 0.72, "isotope": "17O", "quadrupole_coupling_size_MHz": 5.24, "highest_NQR_line_MHz": 1.45}, "O2": {"Vzz_1e21_V_per_m2": 9.29, "asymmetry": 0.73, "isotope": "17O", "quadrupole_coupling_size_MHz": 5.75, "highest_NQR_line_MHz": 1.59}, "O3": {"Vzz_1e21_V_per_m2": 9.2, "asymmetry": 0.32, "isotope": "17O", "quadrupole_coupling_size_MHz": 5.69, "highest_NQR_line_MHz": 1.67}}}, "ground_state": {"method": "r²SCAN+U", "program": "dft", "energy_above_hull_meV_per_atom": 22, "magnetic_order": "antiferromagnetic"}, "notes_on_the_results": {"notes": ["By Löwdin's projections, Mn's d orbitals hold 5.08 electrons, and dxy + dx²−y² − (dxz + dyz)/2 − dz² is −0.31, with z along the axis of Vzz. These counts move charge from anions to cations, so they compare only between sites with like neighbours, and to about 0.03 electron. A positive imbalance makes Vzz more positive, but uneven p orbitals, which aren't counted, often outweigh it.", "The remaining notes are on the crystal's structure and ground state.", "The crystal lies 22 meV per atom above another structure of this formula, one from our own calculations in space group Ama2.", "In rougher runs, whose k-points may differ, another magnetic order has nearly the lowest one's energy, and a gap in r²SCAN+U that is about 1.0 eV narrower.", "The electrons with a U may settle in several states, and this is the lowest that a search found in this cell."]}, "run_times": {"this_property": ["r²SCAN+U single point with electric field gradients (36 atoms, 80 k-points, spin-polarised): 32 s on 16 vCPUs (AMD EPYC).", "r²SCAN+U single point (36 atoms, 80 k-points, spin-polarised): 47 s on 16 vCPUs (AMD EPYC).", "Together these used 21 vCPU-minutes."]}}